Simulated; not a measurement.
{"formula": "NbB2", "space_group": "P6/mmm", "property": "relaxed structure and ground state", "method": {"name": "HSEsol", "program": "dft", "in_general": "The crystal is relaxed with density functional theory in a plane-wave PAW code, using HSEsol, a hybrid of PBEsol with a quarter of exact exchange at short range, with spin. DFT starts from a learned potential's guess (PET-MAD or PET-OMat) where that lies near the starting structure, and from the starting structure too where the guess goes far. A few collinear magnetic orders are tried wherever a moment survives, and the relaxation keeps the starting symmetry unless such an order lowers it. All this is at 0 K, for perfectly ordered crystals, without zero-point energy, spin–orbit coupling, a Hubbard U or long-range dispersion forces. Here r²SCAN relaxes each crystal first and searches its magnetic orders. HSEsol then relaxes it again on a coarser k-mesh, and its energy is corrected to the usual mesh by the change that r²SCAN shows between the two. In HSE06, where we tested it, that leaves an error of about 2 meV per atom in an insulator, and up to 20 in a metal. Where both functionals give a crystal no moments and a gap of over 0.15 eV, and r²SCAN shows that the coarser mesh displaces its structure, that is corrected in the same way.", "caveats": ["HSEsol keeps HSE06's screening length, which HSE06's authors chose partly by its agreement with 13 solids' measured band gaps."]}, "notes": ["HSEsol began from r²SCAN's result, and ran on a coarser k-mesh. Its energy is corrected to the usual mesh by the change that r²SCAN shows between the two, which in a metal leaves it uncertain by 5 to 20 meV per atom."], "structure": {"cell": {"a": 3.088, "c": 3.267}, "sites": [["Nb", "1a", 0, 0, 0], ["B", "2d", "1/3", "2/3", 0.5]], "relaxed_in": "HSEsol", "starting_structure": "a calculated one from the Materials Project", "before_relaxation": {"space_group": "P6/mmm", "cell": {"a": 3.111, "c": 3.345}, "sites": [["Nb", "1a", 0, 0, 0], ["B", "2d", "1/3", "2/3", 0.5]]}}, "values": {"volume_Å3_per_atom": 8.99, "density_g_per_cm3": 7.05, "formation_energy_eV_per_atom": -0.843, "band_gap_eV": 0.0, "magnetic_order": "none"}, "notes_on_the_results": {"notes": ["Relaxed NbB₂: space group P6/mmm, 3 atoms in the primitive cell, 8.99 Å³ per atom, 7.05 g/cm³", "Neighbours: Nb has 12 B at 2.42 Å and 8 Nb (6 at 3.09 and 2 at 3.27 Å). B has 3 B at 1.78 Å and 6 Nb at 2.42 Å.", "Formation energy: −0.843 eV per atom, from bcc Nb (space group Im-3m) and α-rhombohedral B (space group R-3m).", "Magnetism: no moments. No lower state with moments came from a search in r²SCAN, or from a start with high spins in HSEsol.", "r²SCAN had relaxed the crystal to 9.23 Å³ per atom.", "Band gap (HSEsol): none, so it is a metal."]}, "run_times": {"this_calculation": ["r²SCAN single point, 6 runs (3 atoms): from 2 s (11×11×11 k-mesh, light settings) to 4 s (8,820 k-points) on 4 vCPUs (AMD EPYC), summing to 18 s.", "r²SCAN relaxation, 2 runs (3 atoms, 6 steps): 4 s (1,584 k-points) and 8 s (8,820 k-points) on 4 vCPUs (AMD EPYC).", "HSEsol single point, 3 runs (3 atoms, 10×10×10 k-mesh): from 15 s to 43 s (spin-polarised) on 16 vCPUs, summing to 76 s.", "HSEsol relaxation (3 atoms, 10×10×10 k-mesh, 5 steps): 44 s on 16 vCPUs (AMD EPYC).", "Together these used 34 vCPU-minutes."]}}